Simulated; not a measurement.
{"formula": "V2Co21B6", "space_group": "Fm-3m", "property": "shifts of the vibrations at Γ with pressure", "method": {"name": "harmonic modes at Γ, from force constants by displacements in r²SCAN, in cells with 2% less and more volume, with the shape and atoms relaxed, in the same magnetic order", "program": "The DFT code, with our own scripts for the modes and their slopes", "known_error": "In our only test on a metal, Sb, the slope was nearly twice the measured one, while in 14 insulators without moments, half of 62 measured slopes, all under 10 cm⁻¹ per GPa, were met within 0.4."}, "notes": ["A Grüneisen parameter is −d ln ν/d ln V, and a slope is that times the frequency over the bulk modulus, both at zero pressure and 0 K.", "In our tests, two codes' Grüneisen parameters differed by up to 0.15 for lines above 170 cm⁻¹, and mostly by up to 0.4 for those from 90 to 150, and none under 90 was compared. For a line near 90 cm⁻¹ that pressure softens fast, they were −5.9 and −4.4.", "In our tests on 20 non-magnetic metals in r²SCAN, 1.5 times the k-points along each axis changed the highest line's Grüneisen parameter by 3% or less in 18, and by 10 and 14% in the other two.", "The k-points can move a metal's low modes far: in our tests a denser mesh raised one by half in one metal, and made a large imaginary one real in another.", "The remaining notes are on the crystal's structure and ground state.", "r²SCAN puts the magnetic metals Cr, Fe and Co too low in energy beside many of their compounds, so one that has been made can seem unstable, most of all where that element is among its competing phases.", "r²SCAN can give a metal moments that are too large, or that the real one lacks, and can choose the wrong order."], "caution": "Some of these results are doubtful; see the notes after them.", "values": {"highest_mode_slope_cm-1_per_GPa": 4.2, "highest_mode_gruneisen_parameter": 1.66, "least_gruneisen_parameter_of_modes_from_50_cm-1": null, "modes": [{"frequency_cm-1": 120, "symmetry": "T1u", "allowed_in": "infrared", "gruneisen_parameter": 2.4, "slope_cm-1_per_GPa": 1.2, "kinetic_energy_and_motion": "Co 92%"}, {"frequency_cm-1": 155, "symmetry": "T2g", "allowed_in": "Raman", "gruneisen_parameter": 1.2, "slope_cm-1_per_GPa": 0.8, "kinetic_energy_and_motion": "Co 64%, V 35%"}, {"frequency_cm-1": 156, "symmetry": "T1g", "allowed_in": "neither Raman nor infrared", "gruneisen_parameter": 1.4, "slope_cm-1_per_GPa": 0.9, "kinetic_energy_and_motion": "Co 98%"}, {"frequency_cm-1": 156, "symmetry": "Eu", "allowed_in": "neither Raman nor infrared", "gruneisen_parameter": 1.8, "slope_cm-1_per_GPa": 1.2, "kinetic_energy_and_motion": "Co 100%"}, {"frequency_cm-1": 175, "symmetry": "T2u", "allowed_in": "neither Raman nor infrared", "gruneisen_parameter": 1.62, "slope_cm-1_per_GPa": 1.2, "kinetic_energy_and_motion": "Co 99%"}, {"frequency_cm-1": 190, "symmetry": "T1u", "allowed_in": "infrared", "gruneisen_parameter": 1.46, "slope_cm-1_per_GPa": 1.2, "kinetic_energy_and_motion": "Co 76%, V 24%"}, {"frequency_cm-1": 190, "symmetry": "A2u", "allowed_in": "neither Raman nor infrared", "gruneisen_parameter": 1.68, "slope_cm-1_per_GPa": 1.4, "kinetic_energy_and_motion": "Co 100%"}, {"frequency_cm-1": 193, "symmetry": "Eg", "allowed_in": "Raman", "gruneisen_parameter": null, "slope_cm-1_per_GPa": null, "kinetic_energy_and_motion": "Co 90%"}, {"frequency_cm-1": 195, "symmetry": "T2g", "allowed_in": "Raman", "gruneisen_parameter": 1.78, "slope_cm-1_per_GPa": 1.5, "kinetic_energy_and_motion": "Co 91%"}, {"frequency_cm-1": 210, "symmetry": "T1u", "allowed_in": "infrared", "gruneisen_parameter": 1.79, "slope_cm-1_per_GPa": 1.6, "kinetic_energy_and_motion": "Co 67%, V 30%"}, {"frequency_cm-1": 217, "symmetry": "T1g", "allowed_in": "neither Raman nor infrared", "gruneisen_parameter": 1.52, "slope_cm-1_per_GPa": 1.4, "kinetic_energy_and_motion": "Co 97%"}, {"frequency_cm-1": 226, "symmetry": "T1g", "allowed_in": "neither Raman nor infrared", "gruneisen_parameter": 1.7, "slope_cm-1_per_GPa": 1.6, "kinetic_energy_and_motion": "Co 95%"}, {"frequency_cm-1": 227, "symmetry": "T2u", "allowed_in": "neither Raman nor infrared", "gruneisen_parameter": 1.9, "slope_cm-1_per_GPa": 1.9, "kinetic_energy_and_motion": "Co 100%"}, {"frequency_cm-1": 236, "symmetry": "A2g", "allowed_in": "neither Raman nor infrared", "gruneisen_parameter": 1.96, "slope_cm-1_per_GPa": 2.0, "kinetic_energy_and_motion": "Co 100%"}, {"frequency_cm-1": 239, "symmetry": "T2g", "allowed_in": "Raman", "gruneisen_parameter": 2.16, "slope_cm-1_per_GPa": 2.2, "kinetic_energy_and_motion": "Co 57%, V 42%"}, {"frequency_cm-1": 246, "symmetry": "A2u", "allowed_in": "neither Raman nor infrared", "gruneisen_parameter": 2.82, "slope_cm-1_per_GPa": 3.0, "kinetic_energy_and_motion": "Co 100%"}, {"frequency_cm-1": 256, "symmetry": "T1u", "allowed_in": "infrared", "gruneisen_parameter": 1.79, "slope_cm-1_per_GPa": 1.9, "kinetic_energy_and_motion": "Co 96%"}, {"frequency_cm-1": 257, "symmetry": "Eu", "allowed_in": "neither Raman nor infrared", "gruneisen_parameter": 1.74, "slope_cm-1_per_GPa": 1.9, "kinetic_energy_and_motion": "Co 100%"}, {"frequency_cm-1": 262, "symmetry": "A1g", "allowed_in": "Raman", "gruneisen_parameter": 1.48, "slope_cm-1_per_GPa": 1.6, "kinetic_energy_and_motion": "Co 99%"}, {"frequency_cm-1": 274, "symmetry": "T1u", "allowed_in": "infrared", "gruneisen_parameter": 1.8, "slope_cm-1_per_GPa": 2.1, "kinetic_energy_and_motion": "Co 68%, V 31%"}, {"frequency_cm-1": 279, "symmetry": "T2g", "allowed_in": "Raman", "gruneisen_parameter": 1.44, "slope_cm-1_per_GPa": 1.7, "kinetic_energy_and_motion": "Co 93%"}, {"frequency_cm-1": 285, "symmetry": "Eg", "allowed_in": "Raman", "gruneisen_parameter": null, "slope_cm-1_per_GPa": null, "kinetic_energy_and_motion": "Co 98%"}, {"frequency_cm-1": 288, "symmetry": "T2u", "allowed_in": "neither Raman nor infrared", "gruneisen_parameter": 1.67, "slope_cm-1_per_GPa": 2.1, "kinetic_energy_and_motion": "Co 93%"}, {"frequency_cm-1": 297, "symmetry": "A1g", "allowed_in": "Raman", "gruneisen_parameter": 1.24, "slope_cm-1_per_GPa": 1.6, "kinetic_energy_and_motion": "Co 100%"}, {"frequency_cm-1": 305, "symmetry": "T1u", "allowed_in": "infrared", "gruneisen_parameter": 1.75, "slope_cm-1_per_GPa": 2.3, "kinetic_energy_and_motion": "Co 99%"}, {"frequency_cm-1": 312, "symmetry": "T2g", "allowed_in": "Raman", "gruneisen_parameter": 1.62, "slope_cm-1_per_GPa": 2.2, "kinetic_energy_and_motion": "Co 92%"}, {"frequency_cm-1": 325, "symmetry": "Eg", "allowed_in": "Raman", "gruneisen_parameter": 1.61, "slope_cm-1_per_GPa": 2.2, "kinetic_energy_and_motion": "Co 99%"}, {"frequency_cm-1": 483, "symmetry": "T1u", "allowed_in": "infrared", "gruneisen_parameter": 2.01, "slope_cm-1_per_GPa": 4.2, "kinetic_energy_and_motion": "B 92%; stretches Co–B"}, {"frequency_cm-1": 494, "symmetry": "Eg", "allowed_in": "Raman", "gruneisen_parameter": 1.81, "slope_cm-1_per_GPa": 3.8, "kinetic_energy_and_motion": "B 87%; stretches Co–B"}, {"frequency_cm-1": 506, "symmetry": "A1g", "allowed_in": "Raman", "gruneisen_parameter": 1.75, "slope_cm-1_per_GPa": 3.8, "kinetic_energy_and_motion": "B 98%; stretches Co–B"}, {"frequency_cm-1": 575, "symmetry": "T2g", "allowed_in": "Raman", "gruneisen_parameter": 1.58, "slope_cm-1_per_GPa": 3.9, "kinetic_energy_and_motion": "B 98%; stretches Co–B"}, {"frequency_cm-1": 582, "symmetry": "T1g", "allowed_in": "neither Raman nor infrared", "gruneisen_parameter": 1.53, "slope_cm-1_per_GPa": 3.8, "kinetic_energy_and_motion": "B 91%; stretches Co–B"}, {"frequency_cm-1": 583, "symmetry": "T1u", "allowed_in": "infrared", "gruneisen_parameter": 1.7, "slope_cm-1_per_GPa": 4.2, "kinetic_energy_and_motion": "B 93%; stretches Co–B"}, {"frequency_cm-1": 593, "symmetry": "T2u", "allowed_in": "neither Raman nor infrared", "gruneisen_parameter": 1.66, "slope_cm-1_per_GPa": 4.2, "kinetic_energy_and_motion": "B 92%; stretches Co–B"}], "bulk_modulus_GPa": 234}, "structure": {"cell": {"a": 10.367}, "sites": [["V", "8c", 0.25, 0.25, 0.25], ["Co", "4a", 0, 0, 0], ["Co", "32f", 0.3803, 0.3803, 0.3803], ["Co", "48h", 0, 0.1712, 0.1712], ["B", "24e", 0.2753, 0, 0]], "relaxed_in": "r²SCAN", "starting_structure": "a calculated one from the Materials Project"}, "ground_state": {"method": "r²SCAN", "program": "dft", "energy_above_hull_meV_per_atom": 40, "magnetic_order": "ferrimagnetic"}, "notes_on_the_results": {"notes": ["The lines at 193 and 285 cm⁻¹ move too unevenly on the two sides to have a single slope. Squeezing and stretching give Grüneisen parameters of −0.56 and 0.34 at 193 cm⁻¹; 0.50 and 1.05 at 285 cm⁻¹. Any other figure for such a line is the mean of the two sides', and counts as no value.", "If it's really a metal, free electrons largely hide the infrared lines.", "A separate calculation of its harmonic spectrum, by frozen waves, found no imaginary mode at its own wavevectors."]}, "run_times": {"this_property": ["r²SCAN relaxation in a fixed cell, 3 runs (29 atoms, 7×7×7 k-mesh, spin-polarised): from 49 s (3 steps) to 65 s (4 steps) on 16 vCPUs (AMD EPYC), summing to 2.9 min.", "r²SCAN finite-difference Γ-point phonons with their ground state, 3 runs (29 atoms, 7×7×7 k-mesh, spin-polarised): 21 to 23 min each on 16 vCPUs (AMD EPYC), summing to 68 min.", "Together these used 19 vCPU-hours."]}}